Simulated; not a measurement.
{"formula": "GdAl2", "space_group": "Fd-3m", "property": "relaxed structure and ground state", "method": {"name": "RPBE", "program": "dft", "in_general": "The crystal is relaxed with density functional theory in a plane-wave PAW code, using RPBE, a GGA functional, with spin. DFT starts from a learned potential's guess (PET-MAD or PET-OMat) where that lies near the starting structure, and from the starting structure too where the guess goes far. A few collinear magnetic orders are tried wherever a moment survives, and the relaxation keeps the starting symmetry unless such an order lowers it. All this is at 0 K, for perfectly ordered crystals, without zero-point energy, spin–orbit coupling, a Hubbard U or long-range dispersion forces."}, "values": {"volume_Å3_per_atom": 21.19, "density_g_per_cm3": 5.52, "formation_energy_eV_per_atom": -0.519, "band_gap_eV": 0.0, "magnetic_order": "ferromagnetic", "net_spin_moment_μB_per_formula_unit": 7.4, "largest_atomic_spin_moment_μB": 7.18}, "structure": {"origin_choice": 2, "cell": {"a": 7.982}, "sites": [["Gd", "8a", 0.125, 0.125, 0.125], ["Al", "16d", 0.5, 0.5, 0.5]], "relaxed_in": "RPBE", "starting_structure": "a calculated one from the Materials Project", "before_relaxation": {"space_group": "Fd-3m", "origin_choice": 2, "cell": {"a": 7.884}, "sites": [["Gd", "8a", 0.125, 0.125, 0.125], ["Al", "16d", 0.5, 0.5, 0.5]]}}, "notes_on_the_results": {"notes": ["Relaxed GdAl₂: space group Fd-3m, 6 atoms in the primitive cell, 21.19 Å³ per atom, 5.52 g/cm³", "Neighbours: Gd has 12 Al at 3.31 Å and 4 Gd at 3.46 Å. Al has 6 Al at 2.82 Å and 6 Gd at 3.31 Å [icosahedron].", "Formation energy: −0.519 eV per atom, from ferromagnetic hcp Gd (space group P6_3/mmc) and fcc Al (space group Fm-3m).", "Magnetism: ferromagnetic, with a net moment of 7.40 μB per formula unit (μ₀M = 1.357 T). The moments within atomic spheres, whose radii are about 0.4 of each atom's shortest bond and so grow with it, are Gd 7.18 μB.", "This is the lowest state found from six collinear starts. On the structure relaxed from parallel spins, rougher runs with fewer k-points give the states these energies in meV per Gd, by the share of Gd–Gd pairs that are opposed: parallel, 0; 1/4 at 3.46 Å and 7/12 at 6.62 Å, +15.9; 1/4 at 3.46 Å and 3/4 at 6.62 Å, +18.1; half at 3.46 Å and half at 6.62 Å, +28; all at 3.46 Å and all at 6.62 Å, +33. With each relaxed and with the full k-points, the best other state lies 14.5 meV per Gd higher. The list leaves out further states, from +47 up.", "Band gap (RPBE): none, so it is a metal. The density of states at the Fermi level, averaged over about 0.1 eV, is 0.55 per eV per atom. Its spin polarisation is 38%, in favour of the minority spin."]}, "run_times": {"this_calculation": ["RPBE single point, 10 runs (spin-polarised): from 7 s (6 atoms, 4×4×4 k-mesh) to 22 s (12 atoms, 216 k-points, light settings) on 4 vCPUs (AMD EPYC), summing to 2.0 min.", "RPBE single point, 3 runs (spin-polarised): from 8 s (12 atoms, 512 k-points) to 38 s (24 atoms, 256 k-points) on 16 vCPUs (Intel Xeon), summing to 69 s.", "RPBE relaxation (6 atoms, 7×7×7 k-mesh, spin-polarised, 4 steps): 12 s on 4 vCPUs (AMD EPYC).", "RPBE relaxation, 2 runs (spin-polarised, 4 steps): 11 s (12 atoms, 512 k-points) and 16 s (24 atoms, 80 k-points) on 16 vCPUs.", "RPBE single point with band energies (6 atoms, 1,024 k-points, bands at 72 k-points, spin-polarised): 21 s on 4 vCPUs (AMD EPYC).", "Together these used 36 vCPU-minutes."]}}